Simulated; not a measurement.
{"material": "amorphous Ge₃₁Sb₁₄Se₅₅", "nominal_atomic_percent": {"Ge": 31.0, "Sb": 14.0, "Se": 55.0}, "how_its_cells_were_made": "A learned potential (a NEP) cooled 6 melts of about 100 atoms (starting temperature 1200 K) at 0.7 K/ps, under 0.3 GPa, and another, PET-MAD, annealed them. VASP, in r²SCAN+rVV10 without spin, then relaxed each glass's atoms and volume at 0 K. The melts were cooled under a load, which was chosen to bring six trial glasses near their measured densities. So fast a quench leaves more disorder than a real glass has, and the composition may really crystallise or unmix.", "cells": 6, "density": {"method": "The volume that VASP's r²SCAN+rVV10 gave after the learned potential's quench.", "known_error": "It was about 4% under the measured density in 32 chalcogenide glasses and films.", "g_per_cm3": 4.88}, "thermal_conductivity": {"method": "Calculated by the harmonic theory of Allen and Feldman, in r²SCAN+rVV10 without spin, by our plane-wave PAW DFT code. That relaxed each cell's atoms again at its volume, to 0.003 eV/Å, and found its force constants by perturbation theory, at 300 eV and Γ. They were interpolated to 4×4×4 wavevectors, with the long-ranged forces of the Born charges. A mode's diffusivity sums its couplings to the others by the heat flux, and we gave that sum's delta function a Gaussian's standard deviation of 0.38 to 0.39 meV, which is four spacings of the lower half of the modes. The modes have Bose–Einstein statistics, and the structure is frozen at every temperature. Anharmonicity, the long free paths of sound waves, any electrons' heat and a film's interfaces are left out.", "known_error": "It usually reads low, and it failed its check on changes. For about 35 chalcogenide glasses and films at room temperature, it gave a median of about 0.75 of the measured value, and 0.6 to 1.15 for eight in ten. Most bulk selenides read about 0.7, as did Ge₂Sb₂Te₅, the best-measured film, while one laboratory's films and two Te-rich glasses mostly read high. It followed the changes among bulk Ge–Ga–Se glasses, but among like tellurides it did worse than assuming none. Other temperatures are unchecked, and many such glasses soften or crystallise below 600 K.", "numerical_tests": "In tests on about ten chalcogenide cells, another k-point moved the value at 300 K by up to 4%, and the recommended 500 eV by about 1% at most. Leaving out the Born charges' forces lowered it by 2 to 6%. VASP's force constants, with our own sum, gave 7% more in one cell. Twice the atoms moved GeSe₂'s by −1 ± 3%.", "cautions": ["Some of these results are doubtful; see the notes after them."], "at_300_k_w_per_m_k": 0.18, "its_standard_error_over_the_cells": 0.005, "by_cell_at_300_k_w_per_m_k": {"1": 0.181, "2": 0.184, "3": 0.194, "4": 0.161, "5": 0.174, "6": 0.188}, "thermal_diffusivity_at_300_k_mm2_per_s": 0.129, "by_temperature_w_per_m_k": {"100 K": 0.161, "150 K": 0.172, "200 K": 0.177, "250 K": 0.179, "300 K": 0.18, "400 K": 0.182, "500 K": 0.182, "600 K": 0.183}, "notes_on_the_results": {"cautions": ["In cell 6, some interpolated modes away from Γ are imaginary, and are left out."]}}, "minimum_thermal_conductivity": {"method": "Cahill and Pohl's formula, for comparison, with the speeds of sound from Voigt's averages of VASP's r²SCAN+rVV10 elastic constants. For those a learned potential proposed how the ions follow a strain.", "known_error": "It reads high. For about 35 chalcogenides, the value at 300 K was a median 1.3 times the measured one, and 1.1 to 2.1 for eight in ten. Such cells' Young's moduli average about 14% under the measured ones, so the speeds are probably a little low.", "longitudinal_and_transverse_speeds_km_per_s": [2.58, 1.42], "at_300_k_w_per_m_k": 0.32, "at_high_temperature_w_per_m_k": 0.32}, "thermodynamics": {"method": "Our harmonic sums over the same r²SCAN+rVV10 modes of our DFT code, at constant volume.", "known_error": "They weren't checked against measurements. They leave out anharmonicity, expansion, the glass transition and the configurational entropy.", "heat_capacity_j_per_g_k": {"100 K": 0.216, "150 K": 0.254, "200 K": 0.272, "250 K": 0.282, "300 K": 0.287, "400 K": 0.293, "500 K": 0.295, "600 K": 0.297}, "vibrational_entropy_at_300_k_j_per_k_and_mole_of_atoms": 41.6, "zero_point_energy_mev_per_atom": 25.3}, "vibrations": {"method": "Our sums over the same harmonic r²SCAN+rVV10 modes and Allen–Feldman diffusivities of our DFT code, with the cells pooled. A participation ratio is 1 where all atoms share a mode's energy equally.", "known_error": "They weren't checked against measurements. In four cells of various glasses, VASP's wavenumbers agreed within about 5 cm⁻¹ (root mean square). So small a cell describes the lowest band poorly, and overstates a localised mode's participation ratio.", "columns": ["per cent of the modes", "their mean diffusivity in mm²/s", "per cent of the conductivity at 300 K", "their mean participation ratio at Γ", "per cent of the infrared intensity at Γ, by the Born charges of every cell"], "by_wavenumber_per_cm": {"0 to 20": [1.8, 0.589, 8.7, 0.33, 0.5], "20 to 40": [7.6, 0.324, 20.1, 0.46, 2.0], "40 to 60": [10.6, 0.239, 20.6, 0.47, 3.6], "60 to 80": [11.7, 0.177, 16.7, 0.48, 5.3], "80 to 100": [10.9, 0.137, 12.0, 0.46, 6.9], "100 to 120": [8.4, 0.103, 6.9, 0.39, 6.8], "120 to 140": [5.2, 0.059, 2.4, 0.27, 4.9], "140 to 160": [5.0, 0.055, 2.1, 0.17, 8.4], "160 to 180": [5.8, 0.052, 2.3, 0.19, 11.7], "180 to 200": [7.9, 0.055, 3.3, 0.23, 13.0], "200 to 220": [7.1, 0.044, 2.3, 0.19, 8.9], "220 to 240": [4.5, 0.024, 0.8, 0.11, 6.5], "240 to 260": [4.2, 0.023, 0.7, 0.09, 7.1], "260 to 280": [4.3, 0.018, 0.6, 0.09, 6.6], "280 to 300": [3.8, 0.015, 0.4, 0.07, 5.8], "300 to 320": [1.1, 0.006, 0.0, 0.04, 2.0]}}, "dielectric_response": {"method": "Perturbation theory in r²SCAN+rVV10 by our DFT code, on one shifted k-point, with the ions' part from the harmonic modes at Γ. One soft mode can dominate that part in a cell, so these are medians over every cell.", "known_error": "These weren't checked against measurements, and defect levels in a quenched cell's gap can inflate them. In 99 chalcogenide cells the electronic constant was a median 6% above that of a method in VASP, and the static one 9%. In every cell, the program warned that the k-points may be too few for this response.", "electronic_dielectric_constant": 11.3, "static_dielectric_constant": 25.2, "mean_born_charges_e": {"Ge": 2.26, "Sb": 2.58, "Se": -1.96}}, "run_times": ["r²SCAN+rVV10 relaxation, perturbation theory with a field and Allen–Feldman sums in our DFT code, 6 runs (100 atoms): 923 to 1,065 s each on 16 vCPUs (AMD EPYC)."]}